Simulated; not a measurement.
{"formula": "Cu2CdGeS4", "space_group": "Pmn2_1", "property": "point defect", "of": {"defect": "Cd on Cu's site"}, "method": {"name": "r²SCAN supercell at one k-point, searched from several starting structures in PBEsol, corrected for its size, and set against HSE06's band edges", "program": "VASP 6.6.1, with our DFT code for the band edges and the permittivity, and pydefect 0.10.1 for the correction", "known_error": "This sort of defect wasn't checked systematically, but donors' levels deeper than 0.1 eV were 0.4 eV from measured ones on average, and anion vacancies' 0.6 eV; formation energies were 0.5 eV off for Schottky and Frenkel pairs, nearly all in halides, and a like calculation of neutral oxygen vacancies was 0.8 eV off."}, "notes": ["Charges from +1 to −1 were calculated, in a supercell of 64 atoms whose images lie 11.9 Å apart. There, at one mean-value k-point, away from Γ, VASP relaxed nine defect structures with PBEsol, and then, with r²SCAN, the best at each charge that the defect held. A relaxation stops, often at its first step in the second functional, once it is predicted to gain under 4 meV more in the first or 8 meV in the second, and that gain is counted. One that runs out of steps may have up to 50 meV left. The size correction (after Kumagai and Oba) uses a static permittivity of 9.8 to 10.7 by axis.", "The remaining notes are on the crystal's structure and ground state.", "r²SCAN puts Cu's and Ag's filled d levels too high, so such a compound's gap is typically 0.6 to 1.1 eV too narrow, and can close."], "structure": {"cell": {"a": 7.698, "b": 6.536, "c": 6.293}, "sites": [["Cu", "4b", 0.2494, 0.172, 0], ["Cd", "2a", 0, 0.3423, 0.498], ["Ge", "2a", 0, 0.6776, 0.9958], ["S", "2a", 0, 0.3451, 0.9027], ["S", "2a", 0, 0.7047, 0.3523], ["S", "4b", 0.2304, 0.8449, 0.863]], "relaxed_in": "r²SCAN", "starting_structure": "a measured one from the Crystallography Open Database"}, "values": {"host_band_gap_eV": 1.67, "stable_charges": [1, 0], "further_charges_may_be_stable": true, "transition_levels": [{"charges": "+1/0", "above_valence_band_eV": 1.65, "below_conduction_band_eV": 0.02, "kind": "shallow donor"}], "formation_energy_with_fermi_level_at_valence_band_top_eV": {"+1": -0.23, "0": 1.42, "-1": 3.14}, "formation_energy_with_fermi_level_in_mid_gap_eV": 0.6, "growth_for_these_energies": {"favours_the_defect": "most", "chemical_potentials_from_elements_at_0_K_eV": {"Cd": -1.0, "Cu": -0.34}, "in_equilibrium_with": ["elemental Ge", "solid CdS from the Materials Project", "solid Cd₂GeS₄ (structure by analogy)"]}, "opposite_growth": {"chemical_potentials_from_elements_at_0_K_eV": {"Cd": -0.85, "Cu": -0.12}, "in_equilibrium_with": ["solid CdS from the Materials Project", "solid Cu₅Ge₂S₇ (structure by analogy)"], "adds_to_formation_energy_eV": 0.08}}, "ground_state": {"method": "r²SCAN", "program": "our DFT code", "energy_above_hull_meV_per_atom": 0, "magnetic_order": "none"}, "notes_on_the_results": {"notes": ["Aligned by the mean electrostatic potential, HSE06's valence-band top lies 0.69 eV below r²SCAN's, and its conduction-band bottom 0.16 eV above r²SCAN's, whose gap is 0.83 eV with the supercell's settings. Unless it is said below, a deep level stays put while those edges move, so its depth changes by that edge's shift.", "The level (+1/0) is shallow: no deeper state of its electron was found by a search that began in PBEsol, and a hydrogen-like model with a calculated band mass of 0.17 free-electron masses binds it by roughly 0.022 eV. No negative state was found to be stable in the gap (though the crossing (+1/−1) lies only 0.01 eV inside the conduction band).", "At a charge of +1, it has 4 S at 2.51 Å, where Cu had 4 S at 2.30 Å.", "At a charge of −1 it or the atoms near it can rearrange, but the best such structure that was found misses being stable by 0.05 eV where it comes nearest: it has 4 S at 2.46 to 2.57 Å, where Cu had 4 S at 2.30 Å, and one S atom has moved 1.1 Å towards the defect's site.", "At a charge of −1 each of the search's usual starting structures that settled in PBEsol left the extra electrons in its conduction band, which lies too low, or just below it, in an orbital that reaches far from the defect. In the perfect supercell, the best of nine other k-points puts the lowest empty level 0.34 eV higher than the usual one does. So four distorted starting structures were relaxed again at that k-point, whose total energies can't be set against the usual one's. The lowest structure that kept those electrons localised was relaxed in r²SCAN at the usual k-point, and kept them there too.", "With the Fermi level less than 0.23 eV above the valence-band top its energy is below zero, so it would form until it had pushed the Fermi level back.", "A DX centre isn't ruled out, since the search tried only a few distorted starting structures at a charge of −1. Only the nearest neighbours are listed, so longer bonds may be left out."]}, "run_times": {"this_property": ["Our DFT code, r²SCAN single point (16 atoms, 36 k-points): 9 s on 4 vCPUs (AMD EPYC).", "Our DFT code, HSE06 single point (16 atoms, 54 k-points): 75 s on 16 vCPUs (AMD EPYC).", "Our DFT code, r²SCAN single point with band energies (16 atoms, 64 k-points, bands at 4 k-points): 14 s on 4 vCPUs (AMD EPYC).", "Our DFT code, r²SCAN DFPT Γ-point phonons, permittivity and Born charges with their ground state (16 atoms, 72 k-points, 504-point k-mesh for the density and further k-points of its own for the field's response): 3.0 min on 16 vCPUs (AMD EPYC).", "pydefect, finite-size charge corrections, 16 runs: 2 to 3 s each on 4 vCPUs, summing to 33 s.", "Its runs, timed or not, include those on the perfect crystal, and any on an element, but not those behind its hull of competing phases."]}}